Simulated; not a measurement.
{"formula": "CoCl2·6H2O", "space_group": "C2/m", "property": "relaxed structure and formation energy", "method": {"name": "r²SCAN+U+rVV10 (U = 2.3 eV on Co)", "program": "dft", "known_error": "On molecular and organic crystals with hydrogen in our tests, none with a Hubbard U, it put 14 formation energies 0.1 eV per atom below their measured enthalpies, and made volumes 5% too small, on average. Its competing phases and elements may have used any of our builds. Put on one zero, their energies agreed within 0.13 meV per atom in nine of ten, but about one magnetic run in fifty ended in another state."}, "notes": ["The hull is built from a list of measured and predicted phases of these elements, in the same method. Most of those were relaxed by a learned potential and then loosely by DFT, which in a few left the potential's cell as it was.", "The energies of the metals with a U, and of O₂, F₂ and Cl₂, each have a shift that is fitted to measured formation enthalpies.", "The formation energy leaves out zero-point energy, which matters with so much hydrogen.", "A label such as O1 counts that element's sites, in the structure's order.", "The formation energy is relative to Co's fitted energy, O₂'s fitted energy, H₂ molecules and Cl₂'s fitted energy.", "Our list of phases has no other structure of this formula, so none was compared.", "Its gap is called direct or indirect in the zone of the magnetic cell, which is twice as large as the crystal's primitive cell and folds its bands.", "In our tests on oxides, the gap in r²SCAN with a U missed measured ones by 0.5 eV on average, and was about as often too wide as too narrow.", "r²SCAN+U+rVV10 can choose the wrong magnetic order, or give one to a crystal that really has none."], "caution": "Some of these results are doubtful; see the notes after them.", "values": {"formation_energy_eV_per_atom": -1.102, "energy_above_hull_meV_per_atom": 0, "band_gap_eV": 3.85, "gap_is_direct": true, "least_direct_gap_eV": 3.85, "density_g_per_cm3": 2.04, "volume_Å3_per_atom": 9.21, "magnetic_order": "antiferromagnetic", "kind_of_order_is_decided_in_this_method": true, "net_moment_μB_per_formula_unit": 0.0, "dimensions_of_bonding": 0, "is_polar": false, "nearest_neighbours_Å": {"O–H": 0.97, "Co–O": 2.08, "H–Cl": 2.12}, "neighbours": {"Co": "4 O at 2.08 Å and 2 Cl at 2.45 Å [CoO₄Cl₂ octahedron, angles 87 to 93°]", "O1": "2 H at 0.97 and 0.98 Å (107° apart)", "O2": "2 H at 0.98 and 0.99 Å (105° apart) and 1 Co at 2.08 Å", "H1": "1 O at 0.97 Å, facing 2 O at 2.19 Å (O–H···O 137°)", "H2 and H3": "1 O at 0.98 Å, facing 1 Cl at 2.12 to 2.21 Å (O–H···Cl 160 to 171°)", "H4": "1 O at 0.99 Å, facing 1 O at 1.71 Å (O–H···O 174°)", "Cl": "1 H at 2.12 Å (bonded to another atom) and 1 Co at 2.45 Å"}, "lowest_mixture_of_other_formulas": [{"formula": "CoCl2·4H2O", "space_group": "P2_1/c", "share_of_atoms": 0.714, "formation_energy_eV_per_atom": -1.101, "structure_is_from": "the Materials Project"}, {"formula": "H2O", "space_group": "R-3", "share_of_atoms": 0.286, "formation_energy_eV_per_atom": -1.085, "structure_is_from": "the Materials Project"}], "energy_above_that_mixture_meV_per_atom": -5}, "measured": ["Measured: density 1.92 g/cm³ (288 to 298 K).", "Measured: density 1.924 g/cm³ (298 K).", "Measured: formation enthalpy -505.6 kcal/mol for CoCl2(H2O)6 (298.15 K).", "Measured: formation enthalpy -505.6 kcal/mol for CoCl2(H2O)6, or -1.044 eV/atom (298.15 K)."], "structure": {"cell": {"a": 10.326, "b": 6.977, "c": 6.429, "beta": 123.36}, "sites": [["Co", "2a", 0, 0, 0], ["O", "4i", 0.2885, 0, 0.7079], ["O", "8j", 0.0341, 0.2044, 0.2607], ["H", "4i", 0.1857, 0, 0.555], ["H", "4i", 0.274, 0, 0.8465], ["H", "8j", 0.0561, 0.2687, 0.7592], ["H", "8j", 0.1056, 0.3088, 0.2831], ["Cl", "4i", 0.2798, 0, 0.1808]], "relaxed_in": "r²SCAN+U+rVV10 (U = 2.3 eV on Co)", "before_relaxation": {"source": "a calculated one from the Materials Project", "space_group": "C2/m", "cell": {"a": 10.43, "b": 7.07, "c": 6.734, "beta": 121.79}, "sites": [["Co", "2a", 0, 0, 0], ["O", "4i", 0.2849, 0, 0.6991], ["O", "8j", 0.033, 0.2047, 0.2494], ["H", "4i", 0.1862, 0, 0.5528], ["H", "4i", 0.2667, 0, 0.8302], ["H", "8j", 0.0579, 0.2701, 0.7751], ["H", "8j", 0.106, 0.3079, 0.2754], ["Cl", "4i", 0.2745, 0, 0.1505]]}}, "notes_on_the_results": {"notes": ["DFT reaches this structure both by itself and after a learned potential has taken the relaxation's first steps. No distortion of lower symmetry was looked for, except any that an order of spins or orbitals brings, so the crystal may be unstable against one.", "The strongest bonds, judged by their lengths, form separate CoO₄H₈Cl₂ and H₂O groups, and the shortest contact between those is O–H at 1.71 Å. Between atoms other than H it is O–O at 2.69 Å.", "Occupations of the d shells' natural orbitals, out of 1 for each spin, with U = 2.3 eV on Co: Co, majority 1.00 × 4, 0.99 and minority 0.99 × 2, 0.12, 0.11, 0.03.", "The electrons with a U may settle in several states, and this is the lowest that a search found in this cell."]}, "run_times": {"relaxation_and_ground_state": ["The learned potential PET-OMat, first guess at the structure, which DFT may not use (21 atoms): 12 s on 4 vCPUs (AMD EPYC).", "r²SCAN+U+rVV10 single point, 16 runs (spin-polarised): from 6 s (21 atoms, 48 k-points, light settings) to 11 s (42 atoms, 30 k-points, light settings) on 16 vCPUs (AMD EPYC), summing to 2.3 min.", "r²SCAN+U+rVV10 single point (21 atoms, 48 k-points, light settings): 8 s on 4 vCPUs (AMD EPYC).", "r²SCAN+U+rVV10 search for the lowest filling of the orbitals, 3 runs (spin-polarised, light settings): from 30 s (42 atoms, 9 k-points) to 2.3 min (21 atoms, 16 k-points) on 4 vCPUs (AMD EPYC), summing to 3.8 min.", "r²SCAN+U+rVV10 relaxation, 6 runs (spin-polarised): from 9 s (21 atoms, 48 k-points, 2 steps) to 21 s (42 atoms, 108 k-points, 2 steps) on 16 vCPUs (AMD EPYC), summing to 95 s.", "r²SCAN+U+rVV10 single point with band energies, 2 runs (42 atoms, 108 k-points, spin-polarised): 22 s (bands at 22 k-points) and 28 s (bands at 73 k-points) on 16 vCPUs (AMD EPYC).", "Together these used 92 vCPU-minutes."]}}